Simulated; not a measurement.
{"formula": "LaGaO3", "space_group": "Pnma", "property": "point defect", "of": {"defect": "F on O's site", "site": ["O", "8d", 0.2262, 0.5371, 0.7267]}, "method": {"name": "HSE06 supercell at one k-point, with the atoms held where r²SCAN left them after a search in PBEsol, and corrected for its size", "program": "VASP 6.6.1, with our DFT code for the band gap and the permittivities, and pydefect 0.10.1 for the correction", "known_error": "Twenty donors' levels were 0.13 eV from measured ones on average, but the eight deeper than 0.1 eV were 0.3 off and the worst 1.2."}, "notes": ["Only the nearest neighbours are listed, so longer bonds may be left out.", "The remaining notes are on the crystal's structure and ground state.", "The gap in r²SCAN is typically 20 to 30% too narrow, by our tests."], "caution": "Some of these results are doubtful; see the notes after them.", "values": {"host_band_gap_eV": 5.42, "stable_charges": null, "transition_levels": [{"charges": "+1/-1", "above_valence_band_eV": null, "below_conduction_band_eV": null}]}, "structure": {"cell": {"a": 5.501, "b": 7.782, "c": 5.523}, "sites": [["La", "4c", 0.0203, 0.25, 0.4947], ["Ga", "4a", 0, 0, 0], ["O", "4c", -0.0086, 0.25, 0.9307], ["O", "8d", 0.2262, 0.5371, 0.7267]], "relaxed_in": "r²SCAN", "starting_structure": "a measured one from the Crystallography Open Database"}, "ground_state": {"method": "r²SCAN", "program": "our DFT code", "energy_above_hull_meV_per_atom": 0, "magnetic_order": "none"}, "notes_on_the_results": {"notes": ["Charges from +1 to −1 were calculated, in a supercell of 80 atoms whose images lie 11.0 Å apart. There, at one mean-value k-point, away from Γ, VASP relaxed ten defect structures with PBEsol, and then, with r²SCAN, the best at each charge that the defect held. A relaxation stops, often at its first step in the second functional, once it is predicted to gain under 4 meV more in the first or 8 meV in the second, and that gain is counted. One that runs out of steps may have up to 50 meV left. The size correction (after Kumagai and Oba) uses a static permittivity of 25 to 31 by axis. Of two sites it is on the one that is lowest at a charge of +1, by 0.00 eV in PBEsol. Its other charges were started only there, and on another site its levels may differ.", "VASP then ran HSE06 on three of the defect's structures and on the perfect cell, with the atoms held. Those are the states that were stable in r²SCAN or might become so, and the hybrid hasn't tested any other charge. The valence-band top is the perfect cell's highest level, moved by r²SCAN's step from its k-point to the true top, and the gap of 5.4 eV is HSE06's by our DFT code.", "The study in r²SCAN has these doubts. At a charge of 0 the electron settles on La, whose empty 4f levels r²SCAN puts too low, so that charge's energy and levels aren't settled. The hybrid ran only on its structures, so a level beside a charge of 0 isn't settled here either.", "As the Fermi level rises through the gap, the defect's charge seems to go from +1 to −1. (+1/−1) isn't settled, and came out 5.36 eV above the valence-band top and 0.06 eV below the conduction-band bottom. It takes more than one electron at once, but there the charge 0 lies 0.05 eV higher by a hydrogen-like estimate, so near that a negative U isn't shown.", "Counting from the valence-band top, the study from r²SCAN's energies, in the same gap, has (+1/0) at 5.24 eV. That study's energy at a charge of 0 isn't plain r²SCAN's, whose self-interaction tends to spread a carrier. The trapped electron's energy is taken from its orbital, as calculated in the same structure without that carrier. Not all of that study's levels are settled.", "At a charge of +1, it has 2 Ga at 2.11 Å and 3 La at 2.55 to 2.87 Å, where O had 2 Ga at 1.98 Å and 3 La at 2.47 to 2.81 Å. At a charge of −1, it has 1 Ga at 1.95 Å, 2 La at 2.32 to 2.37 Å and 1 O at 2.34 Å, where O had 2 Ga at 1.98 Å and 3 La at 2.47 to 2.81 Å (of which 1 La is now 3.60 Å away and 1 Ga is now 2.49 Å away), and lies 1.0 Å off the site.", "At a charge of −1 the extra electrons spread widely from each of the search's usual starting structures that settled in PBEsol, whose conduction band lies too low. So four distorted starting structures were relaxed again at a k-point where that band lies 0.61 eV higher. The lowest structure that kept those electrons localised was relaxed in r²SCAN at the usual k-point, and kept them there too.", "No starting structure put a second electron into the first one's distortion, so a state with two may lie lower than any here, which would deepen its level or add one.", "HSE06 often makes so wide a gap too narrow, by a few tenths of an eV or, in the widest, by over 2 eV, so levels may lie further from one edge or both than is given, and one just inside the true gap may be missed."]}, "run_times": {"this_property": ["Our DFT code, r²SCAN single point (20 atoms, 36 k-points): 8 s on 4 vCPUs (AMD EPYC).", "Our DFT code, HSE06 single point with band energies (20 atoms, 24 k-points, bands at 4 k-points): 86 s on 16 vCPUs (AMD EPYC).", "Our DFT code, r²SCAN single point with band energies (20 atoms, 72 k-points, bands at 4 k-points): 15 s on 4 vCPUs (AMD EPYC).", "Our DFT code, r²SCAN DFPT Γ-point phonons, permittivity and Born charges with their ground state (20 atoms, 36 k-points, further k-points of its own for the field's response): 46 s on 16 vCPUs (AMD EPYC).", "pydefect, finite-size charge corrections, 18 runs: 2 to 3 s each on 4 vCPUs, summing to 38 s.", "Its runs, timed or not, include those on the perfect crystal, and the semilocal search for the defect's structures."]}}